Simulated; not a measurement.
{"formula": "Ca6Al2N", "space_group": "I4/mmm", "property": "Bader charges", "method": {"name": "r²SCAN, with Bader's analysis of the density", "program": "our DFT code", "known_error": "In our tests on over 100 crystals, our DFT code's and VASP's mean charges of an element differed by 0.01 e in the median, and by about 0.3 e at most, in perchlorates, where our DFT code's match a calculation with all the electrons."}, "notes": ["A Bader charge is not an oxidation state: in a salt it's usually smaller, and in an alloy it also counts how the atoms share the space.", "Our own script averages the atoms' charges, and gives any maximum of the density on a bond between two like atoms of a non-metal or metalloid to those atoms.", "Electrons between the atoms, as in an electride, count as an atom's unless the density has a maximum there.", "The remaining notes are on the crystal's structure and ground state.", "r²SCAN can give a metal moments that are too large, or that the real one lacks, and can choose the wrong order."], "values": {"mean_charges_e": {"Ca": 1.24, "Al": -2.45, "N": -2.05}, "mean_basin_volumes_Å3": {"Ca": 17.1, "Al": 57.9, "N": 19.1}, "electrons_outside_the_atoms_per_formula_unit": 0.52}, "structure": {"cell": {"a": 6.997, "c": 10.059}, "sites": [["Ca", "4e", 0, 0, 0.2364], ["Ca", "8h", 0.2389, 0.2389, 0], ["Al", "4d", 0, 0.5, 0.25], ["N", "2a", 0, 0, 0]], "relaxed_in": "r²SCAN", "starting_structure": "a calculated one from the Alexandria database"}, "ground_state": {"method": "r²SCAN", "program": "our DFT code", "energy_above_hull_meV_per_atom": 6, "magnetic_order": "ferromagnetic", "kind_of_order_is_decided_in_this_method": false}, "notes_on_the_results": {"notes": ["The density has maxima away from the nuclei, whose 0.52 electrons per formula unit belong to no atom.", "The basins leave out 4% of the cell, where the density is under 0.001 electrons per bohr³ or belongs to no atom."]}, "run_times": {"this_property": ["Our DFT code, r²SCAN single point with Bader charges (9 atoms, 7×7×7 k-mesh, spin-polarised): 55 s on 4 vCPUs (AMD EPYC)."]}}